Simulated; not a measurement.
{"material": "amorphous SiO₂/largely crystalline HfO₂ with an oxide layer of 75% Y and 25% Sc", "family": "dipole layers between amorphous silica and largely crystalline hafnia", "design": {"dopant": "Y", "codopant": "Sc", "share": 25}, "added_cations_1e14_per_cm2": {"Sc": 1.81, "Y": 5.44}, "method": "Learned potentials made this structure. NEP89 quenched the two films, and PET-MAD relaxed them, and then, with every mass set to 25 u, melted the middle of the stack at 5000 K, held it at 3200 K for 4.5 ps, cooled it to 1400 K in 9 ps and then to 100 K, and relaxed it. r²SCAN at 500 eV (PAW, Γ point, dipole correction) then relaxed it for up to 12 steps, towards 0.12 eV/Å. Atoms tagged 0 stayed where the potentials put them, and those tagged 2 moved as one body. The undoped stacks' and crystalline oxides' values were calculated beforehand in the DFT code, with the same PAW files. A threshold shift is the vacuum step of a blank, which is the same stack with a layer of HfO₂, less this stack's.", "check_against_measurements": "This method missed its check: for six elements, differences between mean shifts were 0.32 V off, where 0.25 was allowed and predicting no change gives 0.44. That supports a large change's direction, and not its size. The other quantities are unchecked. Measured with Sc alone, in other stacks: −0.05 V for a whole film of its oxide, with fixed charge taken out (Adachi et al., ECS Transactions 11(4), 157, 2007). Measured with Y alone, in other stacks: −0.14 V for 0.1 nm of its oxide, and −0.22 V for 0.7 nm (Zheng et al., IEEE Transactions on Electron Devices, 2022).", "limits": "There is no silicon channel, gate metal or fixed charge, and the layer was put at the interface by hand. The potentials have no explicit long-range electrostatics. PET-MAD's energies favour large dipoles more than r²SCAN's do, so it probably exaggerates differences between layers. The slab's free faces can set its gap. The melt's height is fixed by an assumed volume for each oxide, which the added thickness mostly repeats.", "note": "This is one small glass. Its step scatters from glass to glass by 0.6 to 1.2 V, depending on the layer, so only the mean of many is a prediction. A state's shares are as the DFT code divides it among the atoms, and another division would give other shares.", "zero_of_the_shifts": "The blank only adds HfO₂ to HfO₂, which should shift nothing, yet its vacuum step lies 0.26 ± 0.05 V from that of the stack with no layer, for an unknown cause. So the zero of these shifts is unsure by about that much, and those from the blank were mostly more negative than the measured ones.", "threshold_shift_of_all_cells_V": {"mean": -0.371, "standard_error": 0.071, "cells": 128, "mean_from_the_stack_with_no_layer": -0.106}, "r2SCAN": {"vacuum_step_hafnia_less_silica_eV": -1.885, "slab_gap_eV": 3.911, "highest_filled_state_shares": {"Si": 0.0, "O": 0.95, "Hf": 0.03, "Y": 0.01, "Sc": 0.01}, "lowest_empty_state_shares": {"Si": 0.0, "O": 0.39, "Hf": 0.6, "Y": 0.0, "Sc": 0.0}, "threshold_shift_V": -0.136, "largest_force_left_eV_per_angstrom": 0.088, "dopants": {"Sc": {"effective_coordination_number": 4.2, "oxygen_bond_angstrom": 2.017, "share_of_its_oxygens_on_Si": 0.38, "share_of_its_oxygens_on_Hf": 0.62}, "Y": {"effective_coordination_number": 5.53, "oxygen_bond_angstrom": 2.274, "share_of_its_oxygens_on_Si": 0.36, "share_of_its_oxygens_on_Hf": 0.72}}, "Si_O_Si_bridges": 42, "oxygens_on_one_Si": 12, "O_O_bonds": 0}, "structure_from_the_learned_potentials": {"cell_angstrom": [10.5, 10.5, 29.0], "elements": "Si O O Si O O Si O O O O O O O O O O O Si Si O Si O O O O Si Si O O Si O O Si Si O Si O Si Si O O O O Si Si O O O O O O O Si Si O O O Si Si Si O O Si O O O Si O O O Si O Hf Hf O Hf O O O Hf O O Hf O O O O O O Hf Hf Hf O O O O Hf O Hf Hf O O Hf Hf O O Hf O Hf Hf O Hf O Hf O Hf O O O O O Hf O O Hf O O O Hf O O O O O O O O O O O Hf O Hf O O O Y Y O Y Sc O O Y O Sc Y O O O O O Y", "tags": "11011001011100100110111101100100010001010000011110010010001101101000101011122212211221222112121122221112122112222112111122112212112121122122111211111111111111111111", "positions_angstrom": [[0.52, 10.081, 12.089], [3.484, 6.606, 9.935], [6.627, 9.704, 5.482], [8.962, 1.133, 10.755], [5.511, 5.494, 11.36], [6.718, 4.893, 7.676], [4.509, 2.993, 8.389], [5.857, 2.963, 9.282], [7.6, 8.615, 7.774], [1.521, 3.349, 13.012], [3.354, 6.062, 12.617], [6.702, 9.38, 10.247], [5.556, 5.339, 5.339], [1.045, 4.351, 6.0], [4.149, 9.868, 9.978], [8.348, 3.036, 8.34], [1.243, 9.675, 5.613], [7.668, 4.605, 10.253], [0.312, 4.436, 12.39], [0.204, 8.68, 6.39], [4.806, 8.039, 11.699], [5.299, 9.463, 11.077], [1.668, 0.676, 12.616], [9.433, 3.786, 12.894], [4.457, 6.346, 7.459], [7.505, 1.646, 11.098], [4.26, 6.539, 11.372], [7.862, 9.688, 6.559], [9.864, 2.401, 6.303], [0.462, 5.883, 13.061], [4.021, 10.445, 8.499], [7.293, 3.114, 5.891], [2.915, 6.08, 5.366], [0.789, 3.092, 9.95], [3.371, 5.82, 8.521], [4.822, 3.277, 6.81], [7.117, 3.914, 8.92], [9.214, 0.157, 9.446], [1.555, 5.878, 6.255], [7.028, 5.942, 10.91], [3.652, 4.265, 8.939], [3.831, 10.454, 5.378], [1.917, 5.953, 7.837], [3.85, 1.557, 8.588], [6.113, 4.17, 6.338], [2.343, 2.111, 12.17], [6.798, 6.916, 9.622], [0.66, 4.497, 10.785], [5.406, 0.054, 12.23], [1.891, 1.73, 6.232], [5.171, 9.845, 7.517], [2.087, 2.332, 10.596], [8.015, 0.734, 7.048], [0.844, 2.901, 6.736], [1.679, 9.591, 16.374], [9.223, 9.119, 5.881], [2.683, 10.059, 7.663], [0.941, 3.118, 8.35], [10.165, 9.326, 9.435], [7.545, 8.31, 9.364], [2.395, 0.167, 6.177], [7.868, 6.597, 12.061], [9.574, 0.325, 12.058], [8.362, 2.306, 6.869], [0.833, 9.577, 10.548], [4.749, 7.971, 5.46], [0.517, 7.113, 5.998], [4.431, 6.442, 5.844], [9.101, 8.17, 9.872], [0.293, 8.938, 7.997], [9.985, 2.321, 10.452], [5.069, 9.499, 5.918], [9.929, 5.464, 17.915], [6.318, 2.269, 19.523], [0.923, 5.344, 16.272], [3.712, 9.082, 21.842], [4.829, 7.334, 22.13], [6.194, 0.331, 23.603], [2.494, 0.498, 16.75], [3.71, 5.588, 21.842], [4.827, 0.333, 22.128], [2.193, 7.324, 19.868], [5.06, 2.189, 17.84], [7.492, 9.076, 23.231], [3.712, 2.085, 21.84], [10.156, 7.414, 19.966], [8.962, 5.58, 21.842], [6.238, 2.077, 21.644], [8.637, 0.327, 23.653], [7.173, 6.89, 18.51], [8.348, 10.313, 16.15], [2.244, 9.081, 23.235], [0.703, 5.729, 19.527], [3.388, 3.835, 23.654], [4.653, 5.598, 17.995], [5.014, 3.822, 20.014], [8.636, 3.825, 23.652], [4.826, 3.836, 22.128], [8.641, 7.329, 23.659], [7.489, 2.076, 23.229], [3.538, 7.298, 18.443], [1.718, 8.592, 17.723], [2.157, 3.508, 16.071], [2.241, 2.083, 23.23], [8.88, 3.427, 17.95], [0.945, 3.833, 23.604], [8.963, 9.076, 21.841], [3.802, 0.528, 18.322], [7.499, 3.713, 16.57], [10.081, 7.328, 22.134], [10.077, 3.828, 22.129], [0.992, 9.072, 21.651], [7.492, 5.578, 23.231], [2.739, 2.496, 18.743], [0.908, 9.058, 19.591], [3.393, 7.335, 23.661], [1.017, 1.896, 19.54], [4.966, 7.279, 19.979], [2.602, 5.897, 15.271], [7.546, 4.083, 19.39], [6.24, 9.075, 21.647], [6.2, 7.329, 23.604], [3.647, 3.83, 17.453], [2.104, 5.466, 18.04], [6.195, 3.832, 23.602], [2.241, 5.584, 23.234], [5.309, 0.446, 19.856], [0.988, 2.077, 21.646], [7.878, 1.718, 18.478], [8.383, 3.825, 14.597], [6.239, 5.578, 21.646], [8.152, 5.775, 14.91], [0.989, 5.577, 21.648], [0.031, 3.795, 19.966], [10.306, 0.237, 20.003], [3.387, 0.334, 23.653], [8.961, 2.076, 21.838], [2.314, 0.112, 19.594], [0.95, 7.328, 23.609], [0.946, 0.333, 23.604], [0.024, 2.185, 17.85], [6.115, 5.543, 19.486], [4.475, 9.068, 18.071], [10.077, 0.327, 22.129], [8.288, 8.652, 15.112], [4.693, 3.648, 15.759], [6.466, 0.36, 16.177], [6.533, 8.955, 19.162], [3.472, 4.276, 14.115], [10.095, 3.911, 15.78], [1.983, 7.401, 13.828], [5.98, 1.894, 12.291], [8.263, 9.193, 17.826], [0.165, 10.165, 16.162], [9.144, 7.3, 13.582], [3.856, 2.439, 12.64], [6.206, 2.269, 15.963], [0.588, 1.87, 15.759], [2.476, 8.904, 15.206], [0.072, 6.974, 15.566], [0.412, 8.786, 13.02], [6.665, 2.797, 13.971], [8.905, 1.666, 15.375], [8.556, 7.108, 16.761]]}, "structure_after_r2SCAN": {"cell_angstrom": [10.5, 10.5, 29.0], "elements": "Si O O Si O O Si O O O O O O O O O O O Si Si O Si O O O O Si Si O O Si O O Si Si O Si O Si Si O O O O Si Si O O O O O O O Si Si O O O Si Si Si O O Si O O O Si O O O Si O Hf Hf O Hf O O O Hf O O Hf O O O O O O Hf Hf Hf O O O O Hf O Hf Hf O O Hf Hf O O Hf O Hf Hf O Hf O Hf O Hf O O O O O Hf O O Hf O O O Hf O O O O O O O O O O O Hf O Hf O O O Y Y O Y Sc O O Y O Sc Y O O O O O Y", "tags": "11011001011100100110111101100100010001010000011110010010001101101000101011122212211221222112121122221112122112222112111122112212112121122122111211111111111111111111", "positions_angstrom": [[0.568, 10.084, 12.059], [3.492, 6.624, 9.919], [6.627, 9.704, 5.482], [9.004, 1.142, 10.738], [5.538, 5.5, 11.318], [6.718, 4.893, 7.676], [4.509, 2.993, 8.389], [5.852, 2.972, 9.296], [7.6, 8.615, 7.774], [1.559, 3.33, 12.985], [3.391, 6.03, 12.566], [6.716, 9.373, 10.25], [5.556, 5.339, 5.339], [1.045, 4.351, 6.0], [4.156, 9.872, 9.978], [8.348, 3.036, 8.34], [1.243, 9.675, 5.613], [7.691, 4.601, 10.242], [0.383, 4.437, 12.351], [0.204, 8.68, 6.39], [4.809, 8.042, 11.688], [5.311, 9.466, 11.069], [1.706, 0.678, 12.607], [9.485, 3.801, 12.801], [4.457, 6.346, 7.459], [7.541, 1.64, 11.057], [4.289, 6.542, 11.336], [7.862, 9.688, 6.559], [9.864, 2.401, 6.303], [0.544, 5.868, 13.041], [4.021, 10.445, 8.499], [7.293, 3.114, 5.891], [2.915, 6.08, 5.366], [0.823, 3.09, 9.942], [3.371, 5.82, 8.521], [4.822, 3.277, 6.81], [7.117, 3.914, 8.92], [9.257, 0.18, 9.424], [1.555, 5.878, 6.255], [7.059, 5.944, 10.885], [3.652, 4.265, 8.939], [3.831, 10.454, 5.378], [1.917, 5.953, 7.837], [3.85, 1.557, 8.588], [6.113, 4.17, 6.338], [2.382, 2.102, 12.14], [6.834, 6.914, 9.599], [0.745, 4.507, 10.753], [5.427, 0.056, 12.22], [1.891, 1.73, 6.232], [5.171, 9.845, 7.517], [2.118, 2.306, 10.568], [8.015, 0.734, 7.048], [0.844, 2.901, 6.736], [1.782, 9.634, 16.218], [9.223, 9.119, 5.881], [2.683, 10.059, 7.663], [0.941, 3.118, 8.35], [10.189, 9.343, 9.43], [7.567, 8.32, 9.362], [2.395, 0.167, 6.177], [7.89, 6.6, 12.035], [9.62, 0.322, 12.032], [8.362, 2.306, 6.869], [0.878, 9.599, 10.516], [4.749, 7.971, 5.46], [0.517, 7.113, 5.998], [4.431, 6.442, 5.844], [9.119, 8.201, 9.887], [0.293, 8.938, 7.997], [10.026, 2.348, 10.462], [5.069, 9.499, 5.918], [9.996, 5.478, 17.776], [6.392, 2.312, 19.372], [0.998, 5.346, 16.151], [3.773, 9.114, 21.677], [4.89, 7.365, 21.966], [6.255, 0.362, 23.438], [2.58, 0.544, 16.607], [3.772, 5.619, 21.678], [4.888, 0.364, 21.964], [2.25, 7.365, 19.704], [5.136, 2.202, 17.703], [7.554, 9.108, 23.067], [3.773, 2.116, 21.676], [10.213, 7.44, 19.81], [9.023, 5.611, 21.678], [6.3, 2.108, 21.48], [8.698, 0.358, 23.489], [7.227, 6.936, 18.354], [8.459, 10.323, 16.04], [2.305, 9.112, 23.071], [0.764, 5.755, 19.378], [3.449, 3.866, 23.49], [4.719, 5.644, 17.841], [5.061, 3.866, 19.844], [8.698, 3.856, 23.488], [4.888, 3.867, 21.964], [8.703, 7.36, 23.495], [7.55, 2.107, 23.064], [3.599, 7.335, 18.285], [1.788, 8.633, 17.562], [2.239, 3.521, 15.954], [2.302, 2.114, 23.066], [8.968, 3.43, 17.809], [1.006, 3.865, 23.44], [9.025, 9.108, 21.677], [3.873, 0.553, 18.188], [7.56, 3.683, 16.456], [10.142, 7.36, 21.969], [10.138, 3.859, 21.965], [1.054, 9.103, 21.487], [7.553, 5.609, 23.067], [2.818, 2.513, 18.612], [0.951, 9.088, 19.42], [3.454, 7.367, 23.497], [1.091, 1.914, 19.382], [5.03, 7.317, 19.823], [2.714, 5.919, 15.218], [7.6, 4.12, 19.225], [6.301, 9.106, 21.483], [6.261, 7.36, 23.44], [3.728, 3.861, 17.345], [2.172, 5.471, 17.922], [6.256, 3.863, 23.438], [2.302, 5.615, 23.07], [5.369, 0.481, 19.716], [1.05, 2.108, 21.482], [7.978, 1.732, 18.385], [8.434, 3.837, 14.497], [6.301, 5.61, 21.482], [8.251, 5.782, 14.835], [1.051, 5.608, 21.484], [0.088, 3.812, 19.808], [10.367, 0.265, 19.843], [3.449, 0.366, 23.488], [9.022, 2.107, 21.674], [2.37, 0.129, 19.44], [1.011, 7.359, 23.445], [1.007, 0.364, 23.439], [0.118, 2.2, 17.692], [6.178, 5.587, 19.325], [4.547, 9.098, 17.922], [10.139, 0.359, 21.965], [8.378, 8.659, 15.011], [4.786, 3.677, 15.668], [6.569, 0.339, 16.125], [6.607, 9.002, 18.988], [3.555, 4.282, 14.044], [10.153, 3.922, 15.665], [2.074, 7.412, 13.77], [6.007, 1.897, 12.216], [8.424, 9.207, 17.724], [0.272, 10.197, 15.973], [9.226, 7.305, 13.501], [3.892, 2.438, 12.597], [6.268, 2.248, 15.844], [0.68, 1.901, 15.584], [2.612, 8.955, 15.068], [0.188, 7.007, 15.476], [0.481, 8.779, 12.971], [6.706, 2.813, 13.868], [8.978, 1.685, 15.257], [8.658, 7.128, 16.659]]}, "run_times": ["melt and quench of 2 cells with the learned potential PET-MAD, 64 runs (164 atoms): 2,374 to 6,176 s each on 4 vCPUs (AMD EPYC, Intel Xeon).", "r²SCAN relaxation, 128 runs (164 atoms): 116 to 1,543 s each on 16 vCPUs (AMD EPYC, Intel Xeon).", "HSE06 single point, 4 runs (164 atoms): 417 to 856 s each on 16 vCPUs (AMD EPYC, Intel Xeon)."]}